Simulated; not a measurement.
{"formula": "Y2Hf4Al3C3", "space_group": "C2/c", "property": "relaxed structure and formation energy", "method": {"name": "r²SCAN", "program": "dft", "known_error": "On alloys and other crystals with few anions or none in our tests, it missed measured formation enthalpies by 0.05 eV per atom and volumes by 1.5% on average. Its competing phases and elements may have used any of our builds. Put on one zero, their energies agreed within 0.13 meV per atom in nine of ten, but about one magnetic run in fifty ended in another state."}, "notes": ["A learned potential took the relaxation's first steps, and DFT finished it. No distortion of lower symmetry was looked for, except any that an order of spins or orbitals brings, so the crystal may be unstable against one.", "The values with spin–orbit coupling rest on a further run, with no atom moved. All the others leave it out.", "The hull is built from a list of measured and predicted phases of these elements, in the same method. Most of those were relaxed by a learned potential and then loosely by DFT, which in a few left the potential's cell as it was.", "In our tests the cohesive energies of 22 transition metals missed by 0.4 eV per atom on average, and a compound carries its elements' errors in proportion.", "The states at the Fermi level are averaged over about 0.1 eV.", "A label such as Hf1 counts that element's sites, in the structure's order.", "Our list of phases has no other structure of this formula, so none was compared."], "structure": {"cell": {"a": 10.023, "b": 5.793, "c": 14.95, "beta": 103.3}, "sites": [["Y", "8f", 0.0439, 0.0823, 0.8887], ["Hf", "8f", 0.1102, 0.4083, 0.0809], ["Hf", "8f", 0.2268, 0.4197, 0.4192], ["Al", "4e", 0, 0.4285, 0.25], ["Al", "8f", 0.243, 0.1572, 0.2505], ["C", "4c", 0.25, 0.25, 0], ["C", "8f", 0.0867, 0.2602, 0.5001]], "relaxed_in": "r²SCAN", "before_relaxation": {"source": "a calculated one from the Open Quantum Materials Database", "space_group": "C2/c", "cell": {"a": 10.044, "b": 5.804, "c": 14.98, "beta": 103.33}, "sites": [["Y", "8f", 0.0434, 0.0824, 0.8883], ["Hf", "8f", 0.1103, 0.4084, 0.0808], ["Hf", "8f", 0.2265, 0.4195, 0.4192], ["Al", "4e", 0, 0.4286, 0.25], ["Al", "8f", 0.2427, 0.1568, 0.2505], ["C", "4c", 0.25, 0.25, 0], ["C", "8f", 0.0865, 0.2595, 0.5001]]}}, "values": {"formation_energy_eV_per_atom": -0.751, "energy_above_hull_meV_per_atom": 52, "cohesive_energy_eV_per_atom": 6.36, "band_gap_eV": 0.0, "states_at_fermi_level_per_eV_per_atom": 0.32, "unenhanced_sommerfeld_coefficient_mJ_per_K2_per_mol_of_atoms": 0.76, "density_g_per_cm3": 7.93, "volume_Å3_per_atom": 17.6, "magnetic_order": "none", "formation_energy_with_spin_orbit_eV_per_atom": -0.753, "band_gap_with_spin_orbit_eV": 0.0, "states_at_fermi_level_with_spin_orbit_per_eV_per_atom": 0.32, "dimensions_of_bonding": 3, "is_polar": false, "nearest_neighbours_Å": {"Hf–C": 2.24, "Y–C": 2.53, "Al–Al": 2.9}, "neighbours": {"Y": "3 C (1 at 2.53 and 2 at 2.56 Å), 8 Hf at 3.31 to 3.41 Å and 6 Al at 3.43 to 3.63 Å", "Hf1 and Hf2": "3 C at 2.24 to 2.25 Å, 3 Al at 2.96 to 2.99 Å, 5 Hf at 3.07 to 3.38 Å and 4 Y at 3.31 to 3.41 Å", "Al1 and Al2": "4 Al at 2.90 Å, 4 Hf at 2.96 to 2.99 Å and 4 Y at 3.43 to 3.63 Å", "C1 and C2": "4 Hf at 2.24 to 2.25 Å and 2 Y at 2.53 to 2.56 Å [CHf₄Y₂ octahedron, angles 86 to 98°]"}, "shortest_distances_of_other_pairs_Å": {"Y–Y": 3.76}, "lowest_mixture_of_other_formulas": [{"formula": "Hf6C5", "space_group": "C2/m", "share_of_atoms": 0.55, "formation_energy_eV_per_atom": -1.04, "structure_is_from": "Alexandria"}, {"formula": "YAl", "space_group": "Pbcm", "share_of_atoms": 0.217, "formation_energy_eV_per_atom": -0.479, "structure_is_by_analogy": true}, {"formula": "YAl2", "space_group": "Fd-3m", "share_of_atoms": 0.175, "formation_energy_eV_per_atom": -0.581, "structure_is_from": "the Materials Project"}, {"formula": "Hf4Al3", "space_group": "P6/mmm", "share_of_atoms": 0.058, "formation_energy_eV_per_atom": -0.446, "structure_is_from": "the Materials Project"}], "energy_above_that_mixture_meV_per_atom": 52}, "notes_on_the_results": {"notes": ["Through its 3 C, Y shares edges with 1 Y and 2 Hf, and corners with 1 Y (Y–C–Y 180°) and 8 Hf. Through its 3 C, each Hf shares edges with 1 Y and 2 Hf, and corners with 4 Y and 5 Hf (Hf–C–Hf 93 to 180°). That count leaves out Al.", "The formation energy is relative to hcp Y (ferromagnetic in r²SCAN, unlike the real metal; the moments lower that metal by about 40 meV per Y atom), hcp Hf, fcc Al and graphite.", "No lower state came from starting with parallel spins."]}, "run_times": {"relaxation_and_ground_state": ["The learned potential PET-MAD, first guess at the structure, which DFT may not use (24 atoms): 13 s on 4 vCPUs (Intel Xeon).", "r²SCAN single point (24 atoms, 24 k-points, spin-polarised): 99 s on 4 vCPUs (Intel Xeon).", "r²SCAN single point, 4 runs (24 atoms): from 10 s (72 k-points, light settings) to 41 s (243 k-points) on 16 vCPUs (Intel Xeon), summing to 1.7 min.", "r²SCAN relaxation (24 atoms, 90 k-points, 4 steps): 30 s on 16 vCPUs (Intel Xeon).", "r²SCAN single point with band energies (24 atoms, 120 k-points, bands at 169 k-points): 79 s on 16 vCPUs (Intel Xeon).", "r²SCAN single point with density of states (24 atoms, 50 k-points, 400-point k-mesh for the density of states): 63 s on 16 vCPUs (Intel Xeon).", "r²SCAN+SOC single point with density of states (24 atoms, 50 k-points, 400-point k-mesh for the density of states): 2.5 min on 16 vCPUs (Intel Xeon).", "Together these used 2.0 vCPU-hours."]}}